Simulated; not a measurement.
{"material": "amorphous Sc₂Si₂O₇ on GaN", "family": "amorphous insulators on GaN and silicon carbide", "design": {"channel": "GaN", "host": "Si", "guest": "Sc", "share": 0.5, "nitrogen": 0}, "what": "one periodic stack of amorphous Sc₂Si₂O₇ and GaN(0001), with two interfaces", "formula": "Ga120Sc22H18N120O86Si22", "method": "Quenched from the melt with the learned potential PET-MAD, and partly relaxed in r²SCAN with the channel's inner planes held. The barriers use this stack's line-up, HSE06 edges for the channel, and dielectric-dependent PBE0 edges for the vibrating glass. The channel is two mirrored halves, whose backs are capped with hydrogen and face each other across a gap.", "check_against_measurements": {"summary": "Barriers for holes were compared with 18 photoemission values from three groups, mostly of simple oxides on GaN. A change of insulator within one group's values was 0.63 eV off, against 1.03 eV for predicting no change, but among the metal oxides alone it was hardly better than predicting no change. Barriers for electrons failed the same check (1.6 eV off, no better than no change), and oxynitrides, the interface's own dipole and the other properties are unchecked.", "properties": {"barrier for holes": {"bar": "missed, with an error in a change of 0.63 eV, where 0.5 was allowed and predicting no change gives 1.03", "least_change_taken_as_resolved": "0.65 eV"}}, "failed": {"barrier for electrons": "an error in a change of 1.63 eV, against a bar of 0.50 and 1.60 for predicting no change"}}, "known_limit": "Against 12 measured cases on GaN and SiC, ten of this method's conduction edges were within about 0.8 eV, as often high as low. MgO's was about 3 eV too low, and that of an oxide of Al and Ti 1.5 eV too high. So a change in the barrier for electrons between insulators was no better than predicting none.", "caveats": ["By our own rule, a cell is partly crystallised if its cations' strongest Bragg peak is over half a perfect crystal's. Glassy ones have 0.15 to 0.4 of it, and some lie between.", "The hybrid's gaps of these glasses can miss those of real films by about 2 eV either way. Silica's is 9.9 eV against a measured 8.9 (Afanas'ev and Stesmans, 2000), and MgO's barriers on GaN are 2.3 eV for holes and 0.1 for electrons, against a measured 1.2 and 2.8 (Supardan and colleagues, 2019)."], "against_photoemission": "This very pair wasn't compared. In the check's SiO₂ on GaN, the barrier for holes is within 0.1 eV of the median of 2 series of measurements (whose values span 1.2 eV). This design may miss by another amount.", "quench_ps": 13.8, "partly_crystallised": false, "strongest_bragg_peak_of_the_cations": 0.186, "barriers_ev": {"electrons": 3.11, "holes": 1.198}, "r2scan_gap_at_one_k_point_ev": 2.306, "largest_force_left_ev_angstrom": 0.124, "structure_from_learned_potential": {"lattice_angstrom": [[9.567, 5.524, 0.0], [-9.567, 5.524, 0.0], [0.0, 0.0, 46.55]], "sites_fractional": [["Ga", 0.9979, 0.4994, 0.599], ["Ga", 0.1632, 0.8331, 0.6041], ["Ga", 0.9957, 0.0026, 0.6062], ["Ga", 0.1633, 0.3307, 0.603], ["Ga", 0.3294, 0.6655, 0.6008], ["Ga", 0.3249, 0.1591, 0.6018], ["Ga", 0.4944, 0.4933, 0.6025], ["Ga", 0.6697, 0.8312, 0.6028], ["Ga", 0.4967, 0.9984, 0.6015], ["Ga", 0.654, 0.3285, 0.6031], ["Ga", 0.8297, 0.6644, 0.6049], ["Ga", 0.8314, 0.168, 0.5991], ["N", 0.1637, 0.667, 0.5877], ["N", 0.3293, 0.9935, 0.5884], ["N", 0.1595, 0.1655, 0.5888], ["N", 0.3289, 0.4979, 0.5897], ["N", 0.4999, 0.8303, 0.5892], ["N", 0.4915, 0.3268, 0.5877], ["N", 0.663, 0.6611, 0.5894], ["N", 0.8308, 0.9999, 0.5887], ["N", 0.6624, 0.1672, 0.5884], ["N", 0.8269, 0.4953, 0.5902], ["N", 0.9957, 0.8343, 0.5912], ["N", 0.0012, 0.3344, 0.5874], ["Ga", 0.1669, 0.6678, 0.5462], ["Ga", 0.3325, 0.9988, 0.5468], ["Ga", 0.1651, 0.1662, 0.5472], ["Ga", 0.3326, 0.4991, 0.5471], ["Ga", 0.5007, 0.8332, 0.547], ["Ga", 0.4988, 0.3322, 0.5465], ["Ga", 0.6663, 0.6658, 0.5474], ["Ga", 0.8338, 0.9994, 0.5469], ["Ga", 0.6657, 0.1671, 0.5465], ["Ga", 0.8315, 0.4995, 0.5472], ["Ga", 0.9995, 0.834, 0.5483], ["Ga", 0.0013, 0.3336, 0.5459], ["N", 0.0, 0.5, 0.5332], ["N", 0.1667, 0.8333, 0.5332], ["N", 0.0, 0.0, 0.5332], ["N", 0.1667, 0.3333, 0.5332], ["N", 0.3333, 0.6667, 0.5332], ["N", 0.3333, 0.1667, 0.5332], ["N", 0.5, 0.5, 0.5332], ["N", 0.6667, 0.8333, 0.5332], ["N", 0.5, 0.0, 0.5332], ["N", 0.6667, 0.3333, 0.5332], ["N", 0.8333, 0.6667, 0.5332], ["N", 0.8333, 0.1667, 0.5332], ["Ga", 0.0, 0.5, 0.4911], ["Ga", 0.1667, 0.8333, 0.4911], ["Ga", 0.0, 0.0, 0.4911], ["Ga", 0.1667, 0.3333, 0.4911], ["Ga", 0.3333, 0.6667, 0.4911], ["Ga", 0.3333, 0.1667, 0.4911], ["Ga", 0.5, 0.5, 0.4911], ["Ga", 0.6667, 0.8333, 0.4911], ["Ga", 0.5, 0.0, 0.4911], ["Ga", 0.6667, 0.3333, 0.4911], ["Ga", 0.8333, 0.6667, 0.4911], ["Ga", 0.8333, 0.1667, 0.4911], ["N", 0.1667, 0.6667, 0.4774], ["N", 0.3333, 1.0, 0.4774], ["N", 0.1667, 0.1667, 0.4774], ["N", 0.3333, 0.5, 0.4774], ["N", 0.5, 0.8333, 0.4774], ["N", 0.5, 0.3333, 0.4774], ["N", 0.6667, 0.6667, 0.4774], ["N", 0.8333, 1.0, 0.4774], ["N", 0.6667, 0.1667, 0.4774], ["N", 0.8333, 0.5, 0.4774], ["N", 0.0, 0.8333, 0.4774], ["N", 1.0, 0.3333, 0.4774], ["Ga", 0.1667, 0.6667, 0.4354], ["Ga", 0.3333, 1.0, 0.4354], ["Ga", 0.1667, 0.1667, 0.4354], ["Ga", 0.3333, 0.5, 0.4354], ["Ga", 0.5, 0.8333, 0.4354], ["Ga", 0.5, 0.3333, 0.4354], ["Ga", 0.6667, 0.6667, 0.4354], ["Ga", 0.8333, 1.0, 0.4354], ["Ga", 0.6667, 0.1667, 0.4354], ["Ga", 0.8333, 0.5, 0.4354], ["Ga", 0.0, 0.8333, 0.4354], ["Ga", 1.0, 0.3333, 0.4354], ["N", 0.0, 0.5, 0.4216], ["N", 0.1667, 0.8333, 0.4216], ["N", 0.0, 0.0, 0.4216], ["N", 0.1667, 0.3333, 0.4216], ["N", 0.3333, 0.6667, 0.4216], ["N", 0.3333, 0.1667, 0.4216], ["N", 0.5, 0.5, 0.4216], ["N", 0.6667, 0.8333, 0.4216], ["N", 0.5, 0.0, 0.4216], ["N", 0.6667, 0.3333, 0.4216], ["N", 0.8333, 0.6667, 0.4216], ["N", 0.8333, 0.1667, 0.4216], ["Ga", 0.0, 0.5, 0.3796], ["Ga", 0.1667, 0.8333, 0.3796], ["Ga", 0.0, 0.0, 0.3796], ["Ga", 0.1667, 0.3333, 0.3796], ["Ga", 0.3333, 0.6667, 0.3796], ["Ga", 0.3333, 0.1667, 0.3796], ["Ga", 0.5, 0.5, 0.3796], ["Ga", 0.6667, 0.8333, 0.3796], ["Ga", 0.5, 0.0, 0.3796], ["Ga", 0.6667, 0.3333, 0.3796], ["Ga", 0.8333, 0.6667, 0.3796], ["Ga", 0.8333, 0.1667, 0.3796], ["N", 0.1667, 0.6667, 0.3658], ["N", 0.3333, 1.0, 0.3658], ["N", 0.1667, 0.1667, 0.3658], ["N", 0.3333, 0.5, 0.3658], ["N", 0.5, 0.8333, 0.3658], ["N", 0.5, 0.3333, 0.3658], ["N", 0.6667, 0.6667, 0.3658], ["N", 0.8333, 1.0, 0.3658], ["N", 0.6667, 0.1667, 0.3658], ["N", 0.8333, 0.5, 0.3658], ["N", 0.0, 0.8333, 0.3658], ["N", 1.0, 0.3333, 0.3658], ["H", 0.3333, 1.0, 0.3439], ["H", 0.1667, 0.1667, 0.3439], ["H", 0.3333, 0.5, 0.3439], ["H", 0.5, 0.8333, 0.3439], ["H", 0.6667, 0.6667, 0.3439], ["H", 0.6667, 0.1667, 0.3439], ["H", 0.8333, 0.5, 0.3439], ["H", 0.0, 0.8333, 0.3439], ["H", 1.0, 0.3333, 0.3439], ["Ga", 0.0015, 0.5083, 0.0042], ["Ga", 0.1701, 0.8451, 0.0006], ["Ga", 0.0046, 0.008, 0.0033], ["Ga", 0.1712, 0.3389, 0.9978], ["Ga", 0.3412, 0.673, 0.9971], ["Ga", 0.3375, 0.1738, 0.0055], ["Ga", 0.5018, 0.504, 0.9992], ["Ga", 0.6717, 0.839, 0.9988], ["Ga", 0.5092, 0.0046, 0.0016], ["Ga", 0.6625, 0.3336, 0.0002], ["Ga", 0.8476, 0.6688, 0.9977], ["Ga", 0.8391, 0.1721, 0.0013], ["N", 0.1717, 0.6753, 0.0118], ["N", 0.3417, 0.0056, 0.0149], ["N", 0.1707, 0.1757, 0.0159], ["N", 0.3363, 0.5063, 0.0127], ["N", 0.5041, 0.8351, 0.0143], ["N", 0.5029, 0.3413, 0.0158], ["N", 0.6764, 0.6706, 0.0104], ["N", 0.8363, 0.004, 0.0148], ["N", 0.6723, 0.1732, 0.0143], ["N", 0.8309, 0.4986, 0.0141], ["N", 0.0023, 0.8376, 0.0143], ["N", 0.0042, 0.3414, 0.0135], ["Ga", 0.1692, 0.6687, 0.0555], ["Ga", 0.3349, 0.0002, 0.0566], ["Ga", 0.1669, 0.1685, 0.0569], ["Ga", 0.3336, 0.5006, 0.0548], ["Ga", 0.5005, 0.8329, 0.0557], ["Ga", 0.5011, 0.3354, 0.0568], ["Ga", 0.6682, 0.6674, 0.0544], ["Ga", 0.8329, 0.9998, 0.0562], ["Ga", 0.6674, 0.1677, 0.056], ["Ga", 0.832, 0.4996, 0.0562], ["Ga", 0.9998, 0.8332, 0.0561], ["Ga", 0.0009, 0.3334, 0.056], ["N", 0.0, 0.5, 0.0695], ["N", 0.1667, 0.8333, 0.0695], ["N", 0.0, 0.0, 0.0695], ["N", 0.1667, 0.3333, 0.0695], ["N", 0.3333, 0.6667, 0.0695], ["N", 0.3333, 0.1667, 0.0695], ["N", 0.5, 0.5, 0.0695], ["N", 0.6667, 0.8333, 0.0695], ["N", 0.5, 0.0, 0.0695], ["N", 0.6667, 0.3333, 0.0695], ["N", 0.8333, 0.6667, 0.0695], ["N", 0.8333, 0.1667, 0.0695], ["Ga", 0.0, 0.5, 0.1116], ["Ga", 0.1667, 0.8333, 0.1116], ["Ga", 0.0, 0.0, 0.1116], ["Ga", 0.1667, 0.3333, 0.1116], ["Ga", 0.3333, 0.6667, 0.1116], ["Ga", 0.3333, 0.1667, 0.1116], ["Ga", 0.5, 0.5, 0.1116], ["Ga", 0.6667, 0.8333, 0.1116], ["Ga", 0.5, 0.0, 0.1116], ["Ga", 0.6667, 0.3333, 0.1116], ["Ga", 0.8333, 0.6667, 0.1116], ["Ga", 0.8333, 0.1667, 0.1116], ["N", 0.1667, 0.6667, 0.1253], ["N", 0.3333, 1.0, 0.1253], ["N", 0.1667, 0.1667, 0.1253], ["N", 0.3333, 0.5, 0.1253], ["N", 0.5, 0.8333, 0.1253], ["N", 0.5, 0.3333, 0.1253], ["N", 0.6667, 0.6667, 0.1253], ["N", 0.8333, 1.0, 0.1253], ["N", 0.6667, 0.1667, 0.1253], ["N", 0.8333, 0.5, 0.1253], ["N", 0.0, 0.8333, 0.1253], ["N", 1.0, 0.3333, 0.1253], ["Ga", 0.1667, 0.6667, 0.1674], ["Ga", 0.3333, 1.0, 0.1674], ["Ga", 0.1667, 0.1667, 0.1674], ["Ga", 0.3333, 0.5, 0.1674], ["Ga", 0.5, 0.8333, 0.1674], ["Ga", 0.5, 0.3333, 0.1674], ["Ga", 0.6667, 0.6667, 0.1674], ["Ga", 0.8333, 1.0, 0.1674], ["Ga", 0.6667, 0.1667, 0.1674], ["Ga", 0.8333, 0.5, 0.1674], ["Ga", 0.0, 0.8333, 0.1674], ["Ga", 1.0, 0.3333, 0.1674], ["N", 0.0, 0.5, 0.1811], ["N", 0.1667, 0.8333, 0.1811], ["N", 0.0, 0.0, 0.1811], ["N", 0.1667, 0.3333, 0.1811], ["N", 0.3333, 0.6667, 0.1811], ["N", 0.3333, 0.1667, 0.1811], ["N", 0.5, 0.5, 0.1811], ["N", 0.6667, 0.8333, 0.1811], ["N", 0.5, 0.0, 0.1811], ["N", 0.6667, 0.3333, 0.1811], ["N", 0.8333, 0.6667, 0.1811], ["N", 0.8333, 0.1667, 0.1811], ["Ga", 0.0, 0.5, 0.2232], ["Ga", 0.1667, 0.8333, 0.2232], ["Ga", 0.0, 0.0, 0.2232], ["Ga", 0.1667, 0.3333, 0.2232], ["Ga", 0.3333, 0.6667, 0.2232], ["Ga", 0.3333, 0.1667, 0.2232], ["Ga", 0.5, 0.5, 0.2232], ["Ga", 0.6667, 0.8333, 0.2232], ["Ga", 0.5, 0.0, 0.2232], ["Ga", 0.6667, 0.3333, 0.2232], ["Ga", 0.8333, 0.6667, 0.2232], ["Ga", 0.8333, 0.1667, 0.2232], ["N", 0.1667, 0.6667, 0.2369], ["N", 0.3333, 1.0, 0.2369], ["N", 0.1667, 0.1667, 0.2369], ["N", 0.3333, 0.5, 0.2369], ["N", 0.5, 0.8333, 0.2369], ["N", 0.5, 0.3333, 0.2369], ["N", 0.6667, 0.6667, 0.2369], ["N", 0.8333, 1.0, 0.2369], ["N", 0.6667, 0.1667, 0.2369], ["N", 0.8333, 0.5, 0.2369], ["N", 0.0, 0.8333, 0.2369], ["N", 1.0, 0.3333, 0.2369], ["H", 0.3333, 1.0, 0.2588], ["H", 0.1667, 0.1667, 0.2588], ["H", 0.3333, 0.5, 0.2588], ["H", 0.5, 0.8333, 0.2588], ["H", 0.6667, 0.6667, 0.2588], ["H", 0.6667, 0.1667, 0.2588], ["H", 0.8333, 0.5, 0.2588], ["H", 0.0, 0.8333, 0.2588], ["H", 1.0, 0.3333, 0.2588], ["O", 0.9421, 0.3274, 0.6858], ["Si", 0.548, 0.0555, 0.7716], ["O", 0.144, 0.1008, 0.749], ["O", 0.5178, 0.8238, 0.8261], ["Si", 0.484, 0.3325, 0.9493], ["O", 0.3397, 0.3809, 0.7787], ["O", 0.9363, 0.4192, 0.8076], ["O", 0.5683, 0.1869, 0.8348], ["O", 0.459, 0.4423, 0.6402], ["O", 0.5589, 0.5026, 0.7425], ["O", 0.2965, 0.3827, 0.8761], ["Si", 0.662, 0.6936, 0.8681], ["O", 0.3587, 0.7008, 0.9586], ["Si", 0.0309, 0.9528, 0.9001], ["Si", 0.2753, 0.6976, 0.7139], ["O", 0.0225, 0.6376, 0.8626], ["Si", 0.3136, 0.289, 0.8517], ["Sc", 0.5223, 0.8379, 0.6591], ["O", 0.4553, 0.3002, 0.916], ["O", 0.3191, 0.1102, 0.8085], ["O", 0.0958, 0.7726, 0.803], ["Sc", 0.1083, 0.7834, 0.7602], ["Sc", 0.9342, 0.4568, 0.7171], ["Si", 0.167, 0.6567, 0.6538], ["O", 0.4104, 0.8035, 0.9051], ["O", 0.3549, 0.0207, 0.9131], ["Si", 0.511, 0.3625, 0.6615], ["O", 0.9245, 0.0103, 0.9042], ["Si", 0.9162, 0.0115, 0.812], ["O", 0.7708, 0.5724, 0.7811], ["O", 0.2697, 0.6639, 0.8011], ["O", 0.1252, 0.3145, 0.6447], ["O", 0.763, 0.8902, 0.8018], ["O", 0.0481, 0.0383, 0.9649], ["Si", 0.1889, 0.0493, 0.9508], ["Sc", 0.1935, 0.186, 0.7879], ["O", 0.0371, 0.2851, 0.8975], ["O", 0.4808, 0.4714, 0.9596], ["O", 0.8884, 0.5988, 0.6973], ["O", 0.6323, 0.4731, 0.6833], ["O", 0.4763, 0.1127, 0.7485], ["Sc", 0.1771, 0.1504, 0.6659], ["O", 0.6738, 0.9987, 0.6842], ["O", 0.6967, 0.0389, 0.915], ["O", 0.0378, 0.976, 0.8073], ["O", 0.9004, 0.3121, 0.7471], ["Si", 0.8649, 0.5749, 0.8759], ["O", 0.9835, 0.5914, 0.7509], ["O", 0.7583, 0.4286, 0.8603], ["O", 0.6781, 0.8286, 0.6423], ["Sc", 0.0112, 0.1842, 0.9345], ["O", 0.9695, 0.8318, 0.7421], ["O", 0.1529, 0.6296, 0.6884], ["Si", 0.6836, 0.0133, 0.9482], ["Sc", 0.499, 0.9866, 0.716], ["O", 0.5405, 0.6718, 0.7834], ["Sc", 0.4003, 0.5395, 0.754], ["O", 0.5696, 0.1726, 0.6971], ["O", 0.6155, 0.3262, 0.9624], ["O", 0.5855, 0.2006, 0.8886], ["O", 0.6985, 0.1665, 0.7851], ["O", 0.2731, 0.8237, 0.7317], ["O", 0.9137, 0.0775, 0.8423], ["Si", 0.7828, 0.6199, 0.6768], ["O", 0.3375, 0.1694, 0.8684], ["O", 0.4612, 0.359, 0.8321], ["O", 0.9754, 0.8229, 0.9227], ["Sc", 0.577, 0.5012, 0.7926], ["O", 0.8776, 0.5577, 0.9106], ["O", 0.0795, 0.9253, 0.8699], ["O", 0.8153, 0.6366, 0.6432], ["Sc", 0.2268, 0.7232, 0.884], ["Si", 0.374, 0.8134, 0.8152], ["Sc", 0.7978, 0.3887, 0.7757], ["Si", 0.4771, 0.2319, 0.8157], ["O", 0.964, 0.1503, 0.7906], ["O", 0.7976, 0.2136, 0.8574], ["O", 0.8303, 0.1474, 0.9617], ["O", 0.142, 0.7772, 0.6421], ["O", 0.6145, 0.6462, 0.8329], ["O", 0.6766, 0.8702, 0.96], ["Si", 0.1638, 0.4089, 0.8801], ["Si", 0.6106, 0.7651, 0.8118], ["O", 0.2696, 0.1048, 0.6381], ["O", 0.1653, 0.0855, 0.9184], ["O", 0.7981, 0.674, 0.8711], ["O", 0.2356, 0.5531, 0.8983], ["O", 0.5192, 0.9996, 0.6408], ["Si", 0.4283, 0.1659, 0.8962], ["Sc", 0.791, 0.6185, 0.7391], ["O", 0.8484, 0.2292, 0.6373], ["O", 0.1438, 0.7232, 0.9234], ["O", 0.0414, 0.4996, 0.6405], ["O", 0.3343, 0.1897, 0.964], ["Sc", 0.7948, 0.0413, 0.879], ["O", 0.9759, 0.0237, 0.6448], ["Si", 0.9946, 0.3374, 0.6538], ["O", 0.598, 0.2974, 0.6427], ["Sc", 0.1623, 0.9313, 0.8315], ["O", 0.114, 0.4462, 0.8499], ["O", 0.4258, 0.9452, 0.793], ["O", 0.3893, 0.2702, 0.6852], ["Sc", 0.8269, 0.1201, 0.7563], ["O", 0.3172, 0.6779, 0.6418], ["O", 0.7685, 0.7445, 0.6923], ["Sc", 0.0865, 0.6018, 0.8214], ["Si", 0.0146, 0.9894, 0.7299], ["O", 0.9424, 0.6486, 0.9653], ["O", 0.604, 0.9752, 0.7496], ["O", 0.8769, 0.009, 0.7285], ["Sc", 0.3525, 0.873, 0.9382], ["O", 0.0538, 0.0093, 0.6956], ["O", 0.7027, 0.8527, 0.8658], ["O", 0.2895, 0.8275, 0.8434], ["O", 0.2633, 0.5695, 0.7316], ["Sc", 0.9669, 0.2773, 0.8288], ["Sc", 0.6677, 0.1613, 0.6639], ["Sc", 0.4217, 0.6412, 0.92], ["O", 0.7327, 0.4038, 0.7338], ["O", 0.4238, 0.7873, 0.6972], ["Sc", 0.8347, 0.9378, 0.6785], ["O", 0.5504, 0.6203, 0.8935], ["Sc", 0.5328, 0.3032, 0.724], ["Si", 0.9848, 0.686, 0.9313], ["O", 0.1422, 0.3276, 0.9598], ["Si", 0.6822, 0.2598, 0.8605], ["O", 0.1843, 0.2428, 0.8305], ["O", 0.5717, 0.3155, 0.7884], ["O", 0.5406, 0.0097, 0.9617], ["O", 0.2083, 0.9209, 0.963]]}, "structure_after_r2scan": {"lattice_angstrom": [[9.567, 5.524, 0.0], [-9.567, 5.524, 0.0], [0.0, 0.0, 46.55]], "sites_fractional": [["Ga", 0.9979, 0.4972, 0.5993], ["Ga", 0.1634, 0.8312, 0.6046], ["Ga", 0.9961, 0.0005, 0.6065], ["Ga", 0.1636, 0.3284, 0.6031], ["Ga", 0.3295, 0.6636, 0.6008], ["Ga", 0.3251, 0.1568, 0.602], ["Ga", 0.4947, 0.4907, 0.6029], ["Ga", 0.6703, 0.8288, 0.6029], ["Ga", 0.4973, 0.9955, 0.6016], ["Ga", 0.6539, 0.326, 0.6035], ["Ga", 0.8296, 0.6609, 0.6055], ["Ga", 0.8315, 0.1667, 0.5994], ["N", 0.1635, 0.6649, 0.5879], ["N", 0.3297, 0.9911, 0.5886], ["N", 0.1597, 0.1634, 0.5889], ["N", 0.3295, 0.496, 0.5897], ["N", 0.5002, 0.8278, 0.589], ["N", 0.4918, 0.3247, 0.5878], ["N", 0.6637, 0.6585, 0.5897], ["N", 0.8314, 0.9988, 0.589], ["N", 0.6626, 0.1653, 0.5885], ["N", 0.8271, 0.4927, 0.5902], ["N", 0.9955, 0.8316, 0.5915], ["N", 0.0015, 0.3328, 0.5875], ["Ga", 0.1668, 0.6677, 0.5464], ["Ga", 0.3325, 0.9985, 0.547], ["Ga", 0.1651, 0.1659, 0.5474], ["Ga", 0.3327, 0.4989, 0.5473], ["Ga", 0.5008, 0.8329, 0.5471], ["Ga", 0.4988, 0.332, 0.5467], ["Ga", 0.6665, 0.6653, 0.5476], ["Ga", 0.8339, 0.9994, 0.5472], ["Ga", 0.6657, 0.167, 0.5467], ["Ga", 0.8315, 0.4992, 0.5475], ["Ga", 0.9994, 0.8336, 0.5486], ["Ga", 0.0012, 0.3335, 0.5461], ["N", 0.0, 0.5, 0.5332], ["N", 0.1667, 0.8333, 0.5332], ["N", 0.0, 0.0, 0.5332], ["N", 0.1667, 0.3333, 0.5332], ["N", 0.3333, 0.6667, 0.5332], ["N", 0.3333, 0.1667, 0.5332], ["N", 0.5, 0.5, 0.5332], ["N", 0.6667, 0.8333, 0.5332], ["N", 0.5, 0.0, 0.5332], ["N", 0.6667, 0.3333, 0.5332], ["N", 0.8333, 0.6667, 0.5332], ["N", 0.8333, 0.1667, 0.5332], ["Ga", 0.0, 0.5, 0.4911], ["Ga", 0.1667, 0.8333, 0.4911], ["Ga", 0.0, 0.0, 0.4911], ["Ga", 0.1667, 0.3333, 0.4911], ["Ga", 0.3333, 0.6667, 0.4911], ["Ga", 0.3333, 0.1667, 0.4911], ["Ga", 0.5, 0.5, 0.4911], ["Ga", 0.6667, 0.8333, 0.4911], ["Ga", 0.5, 0.0, 0.4911], ["Ga", 0.6667, 0.3333, 0.4911], ["Ga", 0.8333, 0.6667, 0.4911], ["Ga", 0.8333, 0.1667, 0.4911], ["N", 0.1667, 0.6667, 0.4774], ["N", 0.3333, 1.0, 0.4774], ["N", 0.1667, 0.1667, 0.4774], ["N", 0.3333, 0.5, 0.4774], ["N", 0.5, 0.8333, 0.4774], ["N", 0.5, 0.3333, 0.4774], ["N", 0.6667, 0.6667, 0.4774], ["N", 0.8333, 1.0, 0.4774], ["N", 0.6667, 0.1667, 0.4774], ["N", 0.8333, 0.5, 0.4774], ["N", 0.0, 0.8333, 0.4774], ["N", 1.0, 0.3333, 0.4774], ["Ga", 0.1667, 0.6667, 0.4354], ["Ga", 0.3333, 1.0, 0.4354], ["Ga", 0.1667, 0.1667, 0.4354], ["Ga", 0.3333, 0.5, 0.4354], ["Ga", 0.5, 0.8333, 0.4354], ["Ga", 0.5, 0.3333, 0.4354], ["Ga", 0.6667, 0.6667, 0.4354], ["Ga", 0.8333, 1.0, 0.4354], ["Ga", 0.6667, 0.1667, 0.4354], ["Ga", 0.8333, 0.5, 0.4354], ["Ga", 0.0, 0.8333, 0.4354], ["Ga", 1.0, 0.3333, 0.4354], ["N", 0.0, 0.5, 0.4216], ["N", 0.1667, 0.8333, 0.4216], ["N", 0.0, 0.0, 0.4216], ["N", 0.1667, 0.3333, 0.4216], ["N", 0.3333, 0.6667, 0.4216], ["N", 0.3333, 0.1667, 0.4216], ["N", 0.5, 0.5, 0.4216], ["N", 0.6667, 0.8333, 0.4216], ["N", 0.5, 0.0, 0.4216], ["N", 0.6667, 0.3333, 0.4216], ["N", 0.8333, 0.6667, 0.4216], ["N", 0.8333, 0.1667, 0.4216], ["Ga", 0.0, 0.5, 0.3796], ["Ga", 0.1667, 0.8333, 0.3796], ["Ga", 0.0, 0.0, 0.3796], ["Ga", 0.1667, 0.3333, 0.3796], ["Ga", 0.3333, 0.6667, 0.3796], ["Ga", 0.3333, 0.1667, 0.3796], ["Ga", 0.5, 0.5, 0.3796], ["Ga", 0.6667, 0.8333, 0.3796], ["Ga", 0.5, 0.0, 0.3796], ["Ga", 0.6667, 0.3333, 0.3796], ["Ga", 0.8333, 0.6667, 0.3796], ["Ga", 0.8333, 0.1667, 0.3796], ["N", 0.1667, 0.6667, 0.3658], ["N", 0.3333, 1.0, 0.3658], ["N", 0.1667, 0.1667, 0.3658], ["N", 0.3333, 0.5, 0.3658], ["N", 0.5, 0.8333, 0.3658], ["N", 0.5, 0.3333, 0.3658], ["N", 0.6667, 0.6667, 0.3658], ["N", 0.8333, 1.0, 0.3658], ["N", 0.6667, 0.1667, 0.3658], ["N", 0.8333, 0.5, 0.3658], ["N", 0.0, 0.8333, 0.3658], ["N", 1.0, 0.3333, 0.3658], ["H", 0.3333, 1.0, 0.3439], ["H", 0.1667, 0.1667, 0.3439], ["H", 0.3333, 0.5, 0.3439], ["H", 0.5, 0.8333, 0.3439], ["H", 0.6667, 0.6667, 0.3439], ["H", 0.6667, 0.1667, 0.3439], ["H", 0.8333, 0.5, 0.3439], ["H", 0.0, 0.8333, 0.3439], ["H", 1.0, 0.3333, 0.3439], ["Ga", 0.9999, 0.5122, 0.0011], ["Ga", 0.1716, 0.8432, 0.0004], ["Ga", 0.01, 0.0071, 0.0013], ["Ga", 0.1692, 0.338, 0.9976], ["Ga", 0.3408, 0.6734, 0.998], ["Ga", 0.3354, 0.173, 0.0045], ["Ga", 0.501, 0.5037, 0.9994], ["Ga", 0.6724, 0.8377, 0.9989], ["Ga", 0.5073, 0.003, 0.0011], ["Ga", 0.6626, 0.3336, 0.0002], ["Ga", 0.8482, 0.6661, 0.9984], ["Ga", 0.8392, 0.1706, 0.9997], ["N", 0.1716, 0.6741, 0.0123], ["N", 0.3417, 0.0065, 0.0148], ["N", 0.1708, 0.1758, 0.0158], ["N", 0.3356, 0.5054, 0.0127], ["N", 0.5055, 0.8356, 0.0145], ["N", 0.5017, 0.34, 0.0154], ["N", 0.6765, 0.6693, 0.0106], ["N", 0.8403, 0.0038, 0.0137], ["N", 0.6725, 0.1721, 0.0135], ["N", 0.8299, 0.4972, 0.0146], ["N", 0.0031, 0.8355, 0.014], ["N", 0.0019, 0.3431, 0.0122], ["Ga", 0.1683, 0.6679, 0.0553], ["Ga", 0.3349, 0.0006, 0.0564], ["Ga", 0.1667, 0.1684, 0.0566], ["Ga", 0.3331, 0.5003, 0.0548], ["Ga", 0.5005, 0.8331, 0.0557], ["Ga", 0.5006, 0.3349, 0.0565], ["Ga", 0.6684, 0.6672, 0.0545], ["Ga", 0.834, 0.0002, 0.0555], ["Ga", 0.6676, 0.1675, 0.0555], ["Ga", 0.8324, 0.4993, 0.0562], ["Ga", 1.0, 0.8335, 0.0558], ["Ga", 0.0004, 0.3343, 0.055], ["N", 0.0, 0.5, 0.0695], ["N", 0.1667, 0.8333, 0.0695], ["N", 0.0, 0.0, 0.0695], ["N", 0.1667, 0.3333, 0.0695], ["N", 0.3333, 0.6667, 0.0695], ["N", 0.3333, 0.1667, 0.0695], ["N", 0.5, 0.5, 0.0695], ["N", 0.6667, 0.8333, 0.0695], ["N", 0.5, 0.0, 0.0695], ["N", 0.6667, 0.3333, 0.0695], ["N", 0.8333, 0.6667, 0.0695], ["N", 0.8333, 0.1667, 0.0695], ["Ga", 0.0, 0.5, 0.1116], ["Ga", 0.1667, 0.8333, 0.1116], ["Ga", 0.0, 0.0, 0.1116], ["Ga", 0.1667, 0.3333, 0.1116], ["Ga", 0.3333, 0.6667, 0.1116], ["Ga", 0.3333, 0.1667, 0.1116], ["Ga", 0.5, 0.5, 0.1116], ["Ga", 0.6667, 0.8333, 0.1116], ["Ga", 0.5, 0.0, 0.1116], ["Ga", 0.6667, 0.3333, 0.1116], ["Ga", 0.8333, 0.6667, 0.1116], ["Ga", 0.8333, 0.1667, 0.1116], ["N", 0.1667, 0.6667, 0.1253], ["N", 0.3333, 1.0, 0.1253], ["N", 0.1667, 0.1667, 0.1253], ["N", 0.3333, 0.5, 0.1253], ["N", 0.5, 0.8333, 0.1253], ["N", 0.5, 0.3333, 0.1253], ["N", 0.6667, 0.6667, 0.1253], ["N", 0.8333, 1.0, 0.1253], ["N", 0.6667, 0.1667, 0.1253], ["N", 0.8333, 0.5, 0.1253], ["N", 0.0, 0.8333, 0.1253], ["N", 1.0, 0.3333, 0.1253], ["Ga", 0.1667, 0.6667, 0.1674], ["Ga", 0.3333, 1.0, 0.1674], ["Ga", 0.1667, 0.1667, 0.1674], ["Ga", 0.3333, 0.5, 0.1674], ["Ga", 0.5, 0.8333, 0.1674], ["Ga", 0.5, 0.3333, 0.1674], ["Ga", 0.6667, 0.6667, 0.1674], ["Ga", 0.8333, 1.0, 0.1674], ["Ga", 0.6667, 0.1667, 0.1674], ["Ga", 0.8333, 0.5, 0.1674], ["Ga", 0.0, 0.8333, 0.1674], ["Ga", 1.0, 0.3333, 0.1674], ["N", 0.0, 0.5, 0.1811], ["N", 0.1667, 0.8333, 0.1811], ["N", 0.0, 0.0, 0.1811], ["N", 0.1667, 0.3333, 0.1811], ["N", 0.3333, 0.6667, 0.1811], ["N", 0.3333, 0.1667, 0.1811], ["N", 0.5, 0.5, 0.1811], ["N", 0.6667, 0.8333, 0.1811], ["N", 0.5, 0.0, 0.1811], ["N", 0.6667, 0.3333, 0.1811], ["N", 0.8333, 0.6667, 0.1811], ["N", 0.8333, 0.1667, 0.1811], ["Ga", 0.0, 0.5, 0.2232], ["Ga", 0.1667, 0.8333, 0.2232], ["Ga", 0.0, 0.0, 0.2232], ["Ga", 0.1667, 0.3333, 0.2232], ["Ga", 0.3333, 0.6667, 0.2232], ["Ga", 0.3333, 0.1667, 0.2232], ["Ga", 0.5, 0.5, 0.2232], ["Ga", 0.6667, 0.8333, 0.2232], ["Ga", 0.5, 0.0, 0.2232], ["Ga", 0.6667, 0.3333, 0.2232], ["Ga", 0.8333, 0.6667, 0.2232], ["Ga", 0.8333, 0.1667, 0.2232], ["N", 0.1667, 0.6667, 0.2369], ["N", 0.3333, 1.0, 0.2369], ["N", 0.1667, 0.1667, 0.2369], ["N", 0.3333, 0.5, 0.2369], ["N", 0.5, 0.8333, 0.2369], ["N", 0.5, 0.3333, 0.2369], ["N", 0.6667, 0.6667, 0.2369], ["N", 0.8333, 1.0, 0.2369], ["N", 0.6667, 0.1667, 0.2369], ["N", 0.8333, 0.5, 0.2369], ["N", 0.0, 0.8333, 0.2369], ["N", 1.0, 0.3333, 0.2369], ["H", 0.3333, 1.0, 0.2588], ["H", 0.1667, 0.1667, 0.2588], ["H", 0.3333, 0.5, 0.2588], ["H", 0.5, 0.8333, 0.2588], ["H", 0.6667, 0.6667, 0.2588], ["H", 0.6667, 0.1667, 0.2588], ["H", 0.8333, 0.5, 0.2588], ["H", 0.0, 0.8333, 0.2588], ["H", 1.0, 0.3333, 0.2588], ["O", 0.95, 0.3212, 0.6865], ["Si", 0.5406, 0.0357, 0.7726], ["O", 0.1364, 0.0782, 0.7512], ["O", 0.506, 0.8001, 0.8254], ["Si", 0.4876, 0.3385, 0.9495], ["O", 0.3367, 0.3622, 0.7792], ["O", 0.9337, 0.3954, 0.81], ["O", 0.559, 0.167, 0.8371], ["O", 0.4598, 0.4369, 0.6404], ["O", 0.5566, 0.4839, 0.7431], ["O", 0.3028, 0.3765, 0.8768], ["Si", 0.6536, 0.6773, 0.8686], ["O", 0.3548, 0.6985, 0.9593], ["Si", 0.0153, 0.9347, 0.9013], ["Si", 0.2774, 0.6848, 0.7142], ["O", 0.0076, 0.6206, 0.8621], ["Si", 0.3077, 0.276, 0.8526], ["Sc", 0.5237, 0.8299, 0.6594], ["O", 0.4621, 0.3111, 0.9157], ["O", 0.3074, 0.0913, 0.8112], ["O", 0.0845, 0.7567, 0.8032], ["Sc", 0.1071, 0.7672, 0.7605], ["Sc", 0.9294, 0.4381, 0.719], ["Si", 0.1684, 0.6519, 0.6542], ["O", 0.3945, 0.782, 0.9035], ["O", 0.3397, 0.0377, 0.9214], ["Si", 0.5096, 0.3552, 0.6618], ["O", 0.8996, 0.9794, 0.9067], ["Si", 0.9089, 0.9977, 0.8141], ["O", 0.7635, 0.5465, 0.7828], ["O", 0.258, 0.6466, 0.7994], ["O", 0.125, 0.3089, 0.6443], ["O", 0.7571, 0.8752, 0.8032], ["O", 0.0696, 0.0321, 0.964], ["Si", 0.2128, 0.0424, 0.9464], ["Sc", 0.1844, 0.1698, 0.7893], ["O", 0.0358, 0.2563, 0.8964], ["O", 0.4789, 0.4755, 0.9594], ["O", 0.8841, 0.5803, 0.6983], ["O", 0.6317, 0.4632, 0.6836], ["O", 0.4748, 0.097, 0.7489], ["Sc", 0.1753, 0.1406, 0.6666], ["O", 0.6732, 0.9906, 0.6846], ["O", 0.6706, 0.0119, 0.9145], ["O", 0.0312, 0.9631, 0.8098], ["O", 0.8903, 0.2889, 0.7483], ["Si", 0.8542, 0.5574, 0.877], ["O", 0.981, 0.5732, 0.7524], ["O", 0.7417, 0.408, 0.8632], ["O", 0.6791, 0.8218, 0.6421], ["Sc", 0.0172, 0.1637, 0.9353], ["O", 0.9658, 0.8118, 0.742], ["O", 0.1565, 0.6236, 0.6885], ["Si", 0.6754, 0.9994, 0.9478], ["Sc", 0.5006, 0.9743, 0.7164], ["O", 0.5404, 0.6527, 0.7838], ["Sc", 0.3993, 0.5218, 0.7543], ["O", 0.5644, 0.1593, 0.6972], ["O", 0.6228, 0.3388, 0.9621], ["O", 0.5672, 0.1751, 0.8908], ["O", 0.6899, 0.1448, 0.7867], ["O", 0.2721, 0.8072, 0.7325], ["O", 0.9069, 0.0642, 0.8444], ["Si", 0.7841, 0.608, 0.6774], ["O", 0.3283, 0.1566, 0.8704], ["O", 0.4532, 0.3396, 0.833], ["O", 0.9745, 0.8089, 0.9246], ["Sc", 0.5691, 0.4786, 0.7939], ["O", 0.874, 0.5428, 0.9116], ["O", 0.0644, 0.9087, 0.8711], ["O", 0.8171, 0.6227, 0.6436], ["Sc", 0.2083, 0.6724, 0.8832], ["Si", 0.3632, 0.7919, 0.815], ["Sc", 0.7905, 0.3641, 0.7778], ["Si", 0.4678, 0.2098, 0.8174], ["O", 0.9591, 0.1367, 0.793], ["O", 0.7909, 0.1999, 0.8609], ["O", 0.8259, 0.1317, 0.9602], ["O", 0.1436, 0.7726, 0.6425], ["O", 0.6055, 0.6249, 0.8338], ["O", 0.6665, 0.8554, 0.9599], ["Si", 0.1677, 0.3932, 0.8838], ["Si", 0.6051, 0.746, 0.8126], ["O", 0.2669, 0.0982, 0.6379], ["O", 0.1488, 0.0787, 0.9171], ["O", 0.7886, 0.6575, 0.8728], ["O", 0.2309, 0.5228, 0.906], ["O", 0.5223, 0.9921, 0.6405], ["Si", 0.4217, 0.1672, 0.8985], ["Sc", 0.7869, 0.5976, 0.7409], ["O", 0.8485, 0.2268, 0.6377], ["O", 0.1413, 0.7095, 0.9215], ["O", 0.0426, 0.4951, 0.6408], ["O", 0.3422, 0.1921, 0.9632], ["Sc", 0.7816, 0.0196, 0.8802], ["O", 0.9765, 0.0187, 0.6453], ["Si", 0.9963, 0.3327, 0.6542], ["O", 0.5949, 0.2887, 0.6427], ["Sc", 0.1486, 0.908, 0.8331], ["O", 0.1222, 0.4542, 0.8559], ["O", 0.4153, 0.928, 0.7938], ["O", 0.3867, 0.2623, 0.6851], ["Sc", 0.82, 0.0981, 0.7587], ["O", 0.3183, 0.6741, 0.6416], ["O", 0.7711, 0.7356, 0.6915], ["Sc", 0.0774, 0.5884, 0.8209], ["Si", 0.009, 0.9709, 0.7311], ["O", 0.9518, 0.6321, 0.9664], ["O", 0.5971, 0.955, 0.7508], ["O", 0.8714, 0.9901, 0.7302], ["Sc", 0.3472, 0.8564, 0.937], ["O", 0.0515, 0.0002, 0.6968], ["O", 0.6937, 0.8352, 0.8642], ["O", 0.2743, 0.7962, 0.8435], ["O", 0.2667, 0.5544, 0.7308], ["Sc", 0.973, 0.2681, 0.8339], ["Sc", 0.6657, 0.153, 0.6642], ["Sc", 0.4253, 0.6324, 0.9228], ["O", 0.7291, 0.3854, 0.7353], ["O", 0.4255, 0.7768, 0.6976], ["Sc", 0.8355, 0.9289, 0.6791], ["O", 0.5446, 0.6101, 0.8945], ["Sc", 0.5304, 0.2878, 0.7247], ["Si", 0.9852, 0.6716, 0.9317], ["O", 0.1378, 0.3176, 0.9598], ["Si", 0.6705, 0.2394, 0.8632], ["O", 0.1767, 0.2382, 0.8321], ["O", 0.5619, 0.291, 0.79], ["O", 0.5356, 0.0011, 0.9616], ["O", 0.2136, 0.9077, 0.9628]]}, "definitions": "The barrier for holes is the channel's valence edge less the insulator's, and that for electrons is the insulator's conduction edge less the channel's. By our own rule, the glass's valence edge passes over one filled level for every 20 anions, which in oxides usually puts it 0.2 to 0.7 eV under the highest, and with nitrogen can put it further. Its conduction edge passes over up to as many empty levels that are spread over fewer than ten atoms.", "run_times": ["r²SCAN and HSE06 on the channel's crystal (4 atoms): 11 s on 16 vCPUs (Intel Xeon).", "melt, quench and vibrations of the glass with PET-MAD, 6 runs (110 atoms): 1,724 to 2,504 s each on 4 vCPUs (AMD EPYC).", "r²SCAN relaxation of the glass in the DFT code, 6 runs (110 atoms): 144 to 370 s each on 16 vCPUs (AMD EPYC, Intel Xeon).", "levels of the glass in the DFT code, once with HSE06 and twice with dielectric-dependent PBE0, 6 runs (110 atoms): 204 to 1,012 s each on 16 vCPUs (AMD EPYC).", "melt and quench of the insulator on the channel with PET-MAD, 10 runs (298 atoms): 1,475 to 3,353 s each on 16 vCPUs (AMD EPYC).", "r²SCAN relaxation of the stack in the DFT code, 10 runs (388 atoms): 315 to 712 s each on 16 vCPUs (AMD EPYC, Intel Xeon)."]}